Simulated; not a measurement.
{"formula": "TiPd6Cu2", "space_group": "C2/m", "property": "electric field gradients and quadrupole couplings", "method": {"name": "r²SCAN", "program": "our DFT code", "known_error": "In our tests on 74 crystals, 83 quadrupole couplings of various elements lay typically 10% from the measured ones, and within 25% four times in five, though small ones can be far off."}, "notes": ["The gradients are for atoms at rest. Vzz is the tensor's principal value of largest size. A coupling is the size of eQVzz/h, for the isotope's tabulated quadrupole moment Q (Stone, IAEA, INDC(NDS)-0833, 2021). A site's number counts its element's sites in the structure's order."], "caution": "Some of these results are doubtful; see the notes after them.", "structure": {"cell": {"a": 8.42, "b": 3.937, "c": 8.012, "beta": 105.71}, "sites": [["Ti", "2a", 0, 0, 0], ["Pd", "4i", 0.0048, 0, 0.3189], ["Pd", "4i", 0.3353, 0, 0.4453], ["Pd", "4i", 0.3385, 0, 0.1059], ["Cu", "4i", 0.3247, 0, 0.7722]], "relaxed_in": "r²SCAN", "starting_structure": "a calculated one from the Alexandria database"}, "values": {"sites": {"Ti": {"Vzz_1e21_V_per_m2": -1.92, "asymmetry": 0.53, "isotope": "49Ti", "quadrupole_coupling_size_MHz": 11.4, "highest_NQR_line_MHz": 2.38}, "Pd1": {"Vzz_1e21_V_per_m2": 10.1, "asymmetry": 0.09, "isotope": "105Pd", "quadrupole_coupling_size_MHz": 161, "highest_NQR_line_MHz": 48.1}, "Pd2": {"Vzz_1e21_V_per_m2": 1.47, "asymmetry": 0.86, "isotope": "105Pd", "quadrupole_coupling_size_MHz": 23.4, "highest_NQR_line_MHz": 6.33}, "Pd3": {"Vzz_1e21_V_per_m2": 7.77, "asymmetry": 0.48, "isotope": "105Pd", "quadrupole_coupling_size_MHz": 124, "highest_NQR_line_MHz": 35.7}, "Cu": {"Vzz_1e21_V_per_m2": -2.08, "asymmetry": 0.26, "Vzz_axis": "at 37° to its shortest bond (to Pd)", "isotope": "63Cu", "quadrupole_coupling_size_MHz": 11.1, "highest_NQR_line_MHz": 5.61}}}, "ground_state": {"method": "r²SCAN", "program": "our DFT code", "energy_above_hull_meV_per_atom": 38, "magnetic_order": "none"}, "notes_on_the_results": {"notes": ["By Löwdin's projections, Cu's d orbitals hold 9.75 electrons, and dxy + dx²−y² − (dxz + dyz)/2 − dz² is −0.02, with z along the axis of Vzz. These counts move charge from anions to cations, so they compare only between sites with like neighbours, and to about 0.03 electron. A positive imbalance makes Vzz more positive, but uneven p orbitals, which aren't counted, often outweigh it.", "The gradient at Pd1, Pd2 and Pd3 is what is left of large parts that cancel. In our repeats of gradients over 0.3 × 10²¹ V/m² that passed our other checks, our DFT code's and VASP's sizes differed by over a quarter at 3 of 36 sites of Pd and 12 of 55 of Pt.", "At Ti, Pd1, Pd2 and Pd3, a coarser mesh of k-points may change the gradient by up to a quarter, or by 0.04 × 10²¹ V/m² where it is small.", "Where the asymmetry is near 1, Vzz's sign and axis say little."]}, "run_times": {"this_property": ["Our DFT code, r²SCAN single point with electric field gradients, 2 runs (9 atoms): 32 s (1,536 k-points) and 58 s (3,456 k-points) on 16 vCPUs (AMD EPYC).", "Our DFT code, r²SCAN single point (9 atoms, 675 k-points): 20 s on 16 vCPUs (AMD EPYC).", "Together these used 29 vCPU-minutes."]}}